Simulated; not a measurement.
{"formula": "Li2IrO3", "space_group": "C2/m", "property": "a calculation that gave no result", "of": {"calculation": "a calculation of field gradients", "settings": {"element": "Ir", "spin_orbit": false}}, "method": {"name": "a calculation of field gradients, for the crystal as relaxed in r²SCAN", "program": "dft"}, "notes": ["The remaining notes are on the crystal's structure and ground state.", "With spin–orbit coupling a gap in r²SCAN is usually too narrow, so it needn't be nearer the real one than the gap without.", "r²SCAN can choose the wrong magnetic order, or give one to a crystal that really has none."], "caution": "The crystal's structure or ground state is in some doubt; see the notes after the results.", "structure": {"cell": {"a": 5.051, "b": 8.872, "c": 5.097, "beta": 108.97}, "sites": [["Li", "2a", 0, 0, 0], ["Li", "2d", 0, 0.5, 0.5], ["Li", "4g", 0, 0.3426, 0], ["Ir", "4h", 0, 0.17, 0.5], ["O", "4i", 0.2334, 0, 0.7318], ["O", "8j", 0.25, 0.1702, 0.2613]], "relaxed_in": "r²SCAN", "starting_structure": "a calculated one from the Open Quantum Materials Database"}, "ground_state": {"method": "r²SCAN", "program": "dft", "energy_above_hull_meV_per_atom": 17, "magnetic_order": "antiferromagnetic", "kind_of_order_is_decided_in_this_method": false}, "notes_on_the_results": {"notes": ["The electrons settled in another state when they were calculated again.", "The remaining notes are on the crystal's structure and ground state.", "The crystal lies 17 meV per atom above another structure of this formula, one built by analogy with a form of Li₂RhO₃, in space group C2/m too, with much the same sites.", "Another structure of this formula, one from the Materials Project in space group P-1, lies 8 meV per atom below the crystal.", "In the search of magnetic orders, one start lost its moments as it relaxed, and ended about 19 meV per atom below the ground state that is given, in another structure. So the crystal has a lower form.", "In its magnetic order, a distortion strains the crystal by up to 2.2% and shifts atoms by up to 0.06 Å, which is averaged out in the structure that is given.", "Without a U, the gap in r²SCAN of a compound with moments on an open d shell can be several times too narrow.", "The moments vanish in a run with spin–orbit coupling, so the magnetic order that is given may exist only without it."]}, "run_times": {"this_calculation": ["r²SCAN single point with electric field gradients (24 atoms, 500 k-points, spin-polarised, 800 eV cutoff): 3.9 min on 16 vCPUs (AMD EPYC)."]}}